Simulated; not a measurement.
{"formula": "Y2O3", "space_group": "Ia-3", "property": "relaxed structure and ground state", "method": {"name": "r²SCAN+rVV10", "program": "dft", "in_general": "The crystal is relaxed with density functional theory in a plane-wave PAW code, using r²SCAN+rVV10, with spin. That is r²SCAN, a meta-GGA functional, with the nonlocal rVV10 term for dispersion forces. DFT starts from a learned potential's guess (PET-MAD or PET-OMat) where that lies near the starting structure, and from the starting structure too where the guess goes far. A few collinear magnetic orders are tried wherever a moment survives, and the relaxation keeps the starting symmetry unless such an order lowers it. All this is at 0 K, for perfectly ordered crystals, without zero-point energy, spin–orbit coupling or a Hubbard U."}, "values": {"volume_Å3_per_atom": 14.82, "density_g_per_cm3": 5.06, "formation_energy_eV_per_atom": -3.922, "cohesive_energy_eV_per_atom": 7.37, "band_gap_eV": 4.61, "least_direct_gap_eV": 4.64, "magnetic_order": "none"}, "structure": {"cell": {"a": 10.584}, "sites": [["Y", "8a", 0, 0, 0], ["Y", "24d", 0.2824, 0, 0.25], ["O", "48e", 0.0983, 0.1409, 0.6298]], "relaxed_in": "r²SCAN+rVV10", "starting_structure": "a measured one from the Crystallography Open Database", "before_relaxation": {"space_group": "Ia-3", "cell": {"a": 10.604}, "sites": [["Y", "8a", 0, 0, 0], ["Y", "24d", 0.2824, 0, 0.25], ["O", "48e", 0.0985, 0.1405, 0.6306]]}}, "measured": ["Measured at 295 K: a = 10.604 Å (Ferreira et al., Journal of Synchrotron Radiation, 2005; COD 1513300). The relaxed volume is 0.6% smaller. In the measured cell, the relaxed fractional coordinates put every atom within 0.01 Å of its measured place."], "notes_on_the_results": {"notes": ["Relaxed Y₂O₃: space group Ia-3, 40 atoms in the primitive cell, 14.82 Å³ per atom, 5.06 g/cm³", "Neighbours: Y1 has 6 O at 2.28 Å [YO₆ octahedron, angles 80 to 100°]. Y2 has 6 O (2 at 2.24, 2 at 2.26 and 2 at 2.33 Å). O has 4 Y at 2.24 to 2.33 Å. The shortest Y–Y distance is 3.51 Å.", "Formation energy: −3.922 eV per atom, from hcp Y (space group P6_3/mmc, ferromagnetic in r²SCAN+rVV10, unlike the real metal; the moments lower it by about 40 meV per atom) and O₂ molecules.", "Magnetism: no moments survive from a start with parallel spins.", "Band gap (r²SCAN+rVV10): 4.61 eV, indirect, from a point near k = (0.53, 0, 0) to Γ. The least direct gap is 4.64 eV, at Γ. Here k is in the reciprocal axes of the conventional cell."]}, "run_times": {"this_calculation": ["The learned potential PET-MAD, first guess at the structure, which DFT may not use (40 atoms): 13 s on 4 vCPUs (AMD EPYC).", "r²SCAN+rVV10 single point, 2 runs (40 atoms): 7 s (4×4×4 k-mesh) and 43 s (3×3×3 k-mesh, spin-polarised) on 16 vCPUs (AMD EPYC).", "r²SCAN+rVV10 relaxation (40 atoms, 3×3×3 k-mesh, 4 steps): 30 s on 16 vCPUs (AMD EPYC).", "r²SCAN+rVV10 single point with band energies, 2 runs (40 atoms, 3×3×3 k-mesh): 13 s (bands at 12 k-points) and 16 s (bands at 26 k-points) on 16 vCPUs (AMD EPYC).", "Together these used 30 vCPU-minutes."]}}